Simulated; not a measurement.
{"formula": "IrAl", "space_group": "Pm-3m", "property": "shifts of the vibrations at Γ with pressure", "method": {"name": "harmonic modes at Γ, from force constants by perturbation theory in r²SCAN, in cells with 2% less and more volume, with the shape and atoms relaxed", "program": "The DFT code, with our own scripts for the modes and their slopes", "known_error": "In our only test on a metal, Sb, the slope was nearly twice the measured one, while in 14 insulators without moments, half of 62 measured slopes, all under 10 cm⁻¹ per GPa, were met within 0.4."}, "notes": ["A Grüneisen parameter is −d ln ν/d ln V, and a slope is that times the frequency over the bulk modulus, both at zero pressure and 0 K.", "In our tests, two codes' Grüneisen parameters differed by up to 0.15 for lines above 170 cm⁻¹, and mostly by up to 0.4 for those from 90 to 150, and none under 90 was compared.", "The k-points can move a metal's low modes far: in our tests a denser mesh raised one by half in one metal, and made a large imaginary one real in another.", "The values leave out spin–orbit coupling."], "caution": "Some of these results are doubtful; see the notes after them.", "structure": {"cell": {"a": 2.993}, "sites": [["Ir", "1a", 0, 0, 0], ["Al", "1b", 0.5, 0.5, 0.5]], "relaxed_in": "r²SCAN", "starting_structure": "a calculated one from the Materials Project"}, "values": {"highest_mode_slope_cm-1_per_GPa": 2.8, "highest_mode_gruneisen_parameter": 2.34, "least_gruneisen_parameter_of_modes_from_50_cm-1": 2.34, "modes": [{"frequency_cm-1": 294, "symmetry": "T1u", "allowed_in": "infrared", "gruneisen_parameter": 2.34, "slope_cm-1_per_GPa": 2.8, "kinetic_energy_and_motion": "Al 88%"}], "bulk_modulus_GPa": 251}, "ground_state": {"method": "r²SCAN", "program": "dft", "energy_above_hull_meV_per_atom": 0, "magnetic_order": "none"}, "notes_on_the_results": {"notes": ["If it's really a metal, free electrons largely hide the infrared lines.", "A separate calculation of its harmonic spectrum, by frozen waves, found no imaginary mode at its own wavevectors."]}, "run_times": {"this_property": ["r²SCAN relaxation in a fixed cell, 3 runs (2 atoms, 8,788 k-points, 1 step): 5 s each on 4 vCPUs (Intel Xeon), summing to 15 s.", "r²SCAN DFPT Γ-point phonons with their ground state, 3 runs (2 atoms, 8,788 k-points): 9 to 23 s each on 16 vCPUs, summing to 51 s.", "Together these used 15 vCPU-minutes."]}}